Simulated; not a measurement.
{"material": "amorphous Al₅₄Hf₄₆ oxynitride with 44% N", "nominal_atomic_percent": {"Al": 22.33, "Hf": 19.02, "N": 25.8, "O": 32.84}, "how_its_cells_were_made": "The learned potential PET-MAD-S 1.6 cooled 6 melts of about 100 atoms (starting temperature 4100 to 4500 K) at 91 to 99 K/ps, with its pressure corrected to DFT's, to 45% of their starting temperature, and then to 300 K in a few ps. VASP, in r²SCAN+rVV10 without spin, then relaxed each glass's atoms and volume at 0 K. Springs kept the hot anions from pairing. So fast a quench leaves more disorder than a real glass has, and the composition may really crystallise or unmix.", "cells": 6, "density": {"method": "The volume that VASP's r²SCAN+rVV10 gave after the learned potential's quench.", "known_error": "It was 4% from the measured density (root mean square) in 45 oxide glasses and dense films.", "g_per_cm3": 6.84}, "thermal_conductivity": {"method": "Calculated by the harmonic theory of Allen and Feldman, in r²SCAN+rVV10 without spin, by our plane-wave PAW DFT code. That relaxed each cell's atoms again at its volume, to 0.003 eV/Å, and found its force constants by perturbation theory, at 500 eV and Γ. They were interpolated to 4×4×4 wavevectors, with the long-ranged forces of the Born charges. A mode's diffusivity sums its couplings to the others by the heat flux, and we gave that sum's delta function a Gaussian's standard deviation of 1.3 to 1.4 meV, which is four spacings of the lower half of the modes. The modes have Bose–Einstein statistics, and the structure is frozen at every temperature. Anharmonicity, the long free paths of sound waves, any electrons' heat and a film's interfaces are left out.", "known_error": "It usually reads low, and it failed its check on films. For about 55 bulk oxide glasses at room temperature, it gave a median 0.8 of the measured value, and 0.65 to 1.1 for eight in ten. About a quarter of those were measured as diffusivities, which we multiplied by our own heat capacities. For 19 oxide and nitride films the median was 0.8 too, but that range was 0.5 to 1.6, and it predicted the changes between one laboratory's films no better than assuming none. In–Zn and In–Ga–Zn oxides read 0.45 to 0.75, and no oxide of Hf or Zr could be checked. Other temperatures are nearly unchecked, and the cold values can be much lower still, as Si₃N₄'s was at 100 K.", "numerical_tests": "In tests on three to fourteen oxide cells each, other k-points, a higher cutoff or HSE06 moved the value at 300 K by under 2%. Twice the atoms moved Al₂O₃'s by 2%, and SiO₂'s by −1 ± 8%. VASP's force constants, with our own sum, agreed within 3% in two cells.", "at_300_k_w_per_m_k": 0.838, "its_standard_error_over_the_cells": 0.02, "by_cell_at_300_k_w_per_m_k": {"1": 0.818, "2": 0.846, "3": 0.873, "4": 0.749, "5": 0.864, "6": 0.878}, "thermal_diffusivity_at_300_k_mm2_per_s": 0.344, "by_temperature_w_per_m_k": {"100 K": 0.347, "150 K": 0.513, "200 K": 0.651, "250 K": 0.758, "300 K": 0.838, "400 K": 0.943, "500 K": 1.0, "600 K": 1.04}}, "minimum_thermal_conductivity": {"method": "Cahill and Pohl's formula, for comparison, with the speeds of sound from Voigt's averages of VASP's r²SCAN+rVV10 elastic constants. For those a learned potential proposed how the ions follow a strain.", "known_error": "For about 75 oxides and nitrides, the value at 300 K was a median 1.0 times the measured one, and 0.7 to 1.6 for eight in ten. Such cells' Young's moduli average about a fifth under the measured ones, so the speeds are probably a tenth low.", "longitudinal_and_transverse_speeds_km_per_s": [5.86, 3.14], "at_300_k_w_per_m_k": 1.1, "at_high_temperature_w_per_m_k": 1.3}, "thermodynamics": {"method": "Our harmonic sums over the same r²SCAN+rVV10 modes of our DFT code, at constant volume.", "known_error": "They weren't checked against measurements. They leave out anharmonicity, expansion, the glass transition and the configurational entropy.", "heat_capacity_j_per_g_k": {"100 K": 0.128, "150 K": 0.202, "200 K": 0.265, "250 K": 0.316, "300 K": 0.356, "400 K": 0.409, "500 K": 0.44, "600 K": 0.46}, "vibrational_entropy_at_300_k_j_per_k_and_mole_of_atoms": 16.7, "zero_point_energy_mev_per_atom": 80.1}, "vibrations": {"method": "Our sums over the same harmonic r²SCAN+rVV10 modes and Allen–Feldman diffusivities of our DFT code, with the cells pooled. A participation ratio is 1 where all atoms share a mode's energy equally.", "known_error": "They weren't checked against measurements. In four cells of various glasses, VASP's wavenumbers agreed within about 5 cm⁻¹ (root mean square). So small a cell describes the lowest band poorly, and overstates a localised mode's participation ratio.", "columns": ["per cent of the modes", "their mean diffusivity in mm²/s", "per cent of the conductivity at 300 K", "their mean participation ratio at Γ", "per cent of the infrared intensity at Γ, by the Born charges of every cell"], "by_wavenumber_per_cm": {"0 to 100": [7.0, 0.568, 16.5, 0.16, 0.8], "100 to 200": [14.7, 0.33, 19.5, 0.23, 3.7], "200 to 300": [12.9, 0.34, 16.3, 0.37, 8.4], "300 to 400": [13.0, 0.341, 14.7, 0.39, 12.2], "400 to 500": [13.1, 0.333, 12.6, 0.37, 17.9], "500 to 600": [12.5, 0.299, 9.1, 0.34, 23.0], "600 to 700": [10.3, 0.281, 5.8, 0.3, 16.4], "700 to 800": [9.1, 0.266, 3.8, 0.25, 11.0], "800 to 900": [5.8, 0.223, 1.6, 0.15, 4.8], "900 to 1000": [1.5, 0.091, 0.1, 0.04, 1.7], "1000 to 1100": [0.1, 0.013, 0.0, 0.02, 0.1]}}, "dielectric_response": {"method": "Perturbation theory in r²SCAN+rVV10 by our DFT code, on a shifted 2×2×2 mesh, with the ions' part from the harmonic modes at Γ. One soft mode can dominate that part in a cell, so these are medians over every cell.", "known_error": "These weren't themselves checked against measurements. In 356 oxide cells both constants were a median 2% above those of a method in VASP, whose static constant erred by about 25% against measured oxides. That one was 1.6 to 1.8 times too high for five of nine films with much La or Zr, and only 0.4 to 0.6 of the four highest measured constants, those of Nb₂O₅, SrTa₂O₆, LaLuO₃ and a bismuth borate.", "electronic_dielectric_constant": 4.68, "static_dielectric_constant": 17.6, "mean_born_charges_e": {"Al": 2.85, "Hf": 4.55, "N": -2.85, "O": -2.35}}, "run_times": ["r²SCAN+rVV10 relaxation, perturbation theory with a field and Allen–Feldman sums in our DFT code, 6 runs (97 to 104 atoms): 423 to 599 s each on 16 vCPUs (AMD EPYC)."]}